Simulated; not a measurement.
{"formula": "NaNiScF6", "space_group": "P-31c", "property": "effective masses", "method": {"name": "r²SCAN+U without spin–orbit coupling or phonons, as the bare bands' conductivity masses, averaged over each edge's carriers at 300 K", "program": "The DFT code and BoltzTraP2 26.3.1"}, "notes": ["A carrier's mass is the harmonic mean over directions.", "The distance to the next band is the least at one k-point, among the states within 0.1 eV of the edge.", "A density-of-states mass is that of one band with both spins which would hold as many carriers.", "The moments are held in their order, which a real crystal may have lost at 300 K. Another order, even of nearly the same energy, can halve or double a heavy mass.", "Values are capped at 50 mₑ. A heavier mass is only rough, and the interpolation's noise can make it far too light.", "These masses can depend strongly on the U, and with the same U two codes differed by a quarter in one of our tests. Real carriers in such a crystal may hop as small polarons, which are left out.", "Coordinates of k are in the reciprocal axes of the conventional cell.", "The remaining notes are on the crystal's structure and ground state.", "In our tests on five chlorides and bromides, the gap in r²SCAN with a U was up to 1.5 eV too narrow. We have tested no fluoride, whose gap may be several eV too narrow.", "r²SCAN+U can choose the wrong magnetic order, or give one to a crystal that really has none."], "caution": "Some of these results are doubtful; see the notes after them.", "values": {"electron_mass_mₑ": "over 50", "electron_masses_by_direction_mₑ": {"in the ab plane": "over 50", "along c": "over 50"}, "electron_density_of_states_mass_mₑ": 23, "effective_density_of_conduction_states_at_300_K_per_cm3": 2.8e+21, "conduction_bottom_at": "near k = (0.58, −0.25, 0.4)", "distance_to_the_next_conduction_band_of_its_spin_eV": 0.0, "distance_to_the_conduction_bottom_of_the_other_spin_eV": 0.73, "hole_mass_mₑ": 47, "hole_masses_by_direction_mₑ": {"in the ab plane": "over 50", "along c": 32}, "hole_density_of_states_mass_mₑ": 27, "effective_density_of_valence_states_at_300_K_per_cm3": 3.6e+21, "valence_top_at": "near k = (0.58, −0.25, 0.4)", "distance_to_the_next_valence_band_of_its_spin_eV": 0.0, "distance_to_the_valence_top_of_the_other_spin_eV": 0.17}, "structure": {"cell": {"a": 5.323, "c": 9.6}, "sites": [["Na", "2b", 0, 0, 0], ["Ni", "2c", "1/3", "2/3", 0.25], ["Sc", "2d", "2/3", "1/3", 0.25], ["F", "12i", 0.0016, 0.3592, 0.1385]], "relaxed_in": "r²SCAN+U (U = 2.4 eV on Ni)", "starting_structure": "a calculated one from the Alexandria database"}, "ground_state": {"method": "r²SCAN+U", "program": "dft", "energy_above_hull_meV_per_atom": 35, "magnetic_order": "ferromagnetic", "kind_of_order_is_decided_in_this_method": false}, "notes_on_the_results": {"notes": ["Electrons, whose edge lies at a point near k = (0.58, −0.25, 0.4): 53 mₑ in the ab plane and 92 along c, with a harmonic mean of 62. Their density-of-states mass, that of one band with both spins which would hold as many carriers as all their valleys do, is 23.0 mₑ. At the edge's own wavevector, the next band of its spin lies 0.04 eV higher. Among the states within 0.1 eV of the edge, that vertical distance falls to zero. The other spin's edge lies about 0.73 eV higher.", "Holes, whose edge lies at a point near k = (0.58, −0.25, 0.4): 60 mₑ in the ab plane and 32.2 along c, with a harmonic mean of 46.8. Their density-of-states mass, that of one band with both spins which would hold as many carriers as all their valleys do, is 27.2 mₑ. At the edge's own wavevector, the next band of its spin lies 0.03 eV lower. Among the states within 0.1 eV of the edge, that vertical distance falls to zero. The other spin's edge lies about 0.17 eV lower.", "A check of the slopes at some points suggests that the interpolation makes the holes about 10% too heavy.", "The remaining notes are on the crystal's structure and ground state.", "The magnetic order is undecided, since the lowest states are too close to rank with confidence."], "on_the_method": {"known_error": "We have no test on magnets or on bands as narrow as its electrons' and holes', whose masses depend strongly on the functional and the U, and whose real carriers often hop as small polarons."}}, "run_times": {"this_property": ["r²SCAN+U single point with band energies, 5 runs (18 atoms, 196 k-points, spin-polarised): from 13 s (bands at 32 k-points) to 83 s (bands at 320 k-points) on 16 vCPUs (Intel Xeon), summing to 3.4 min.", "BoltzTraP2, band interpolation and Boltzmann transport (18 atoms, 14 bands, 40 irreducible k-points): 9 s on 4 vCPUs (AMD EPYC).", "Together these used 54 vCPU-minutes."]}}